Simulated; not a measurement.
{"formula": "Er6Mn23", "space_group": "Fm-3m", "property": "magnetic moments under pressure", "method": {"name": "r²SCAN, from cells of slightly less and more volume with the shape and atoms relaxed, at 0 K", "program": "our DFT code", "known_error": "In our tests of r²SCAN on three strongly magnetic metals, the net moment's fall with pressure was within 12% of the measured one in two of them, but three times too small in YFe₂, and in 29 crystals whose d ln m/d ln V was 1 or more, another meta-GGA found no magnetic order in half, and typically differed by a factor of two in the rest; none of those tests used our PAW files with 4f in the core."}, "notes": ["r²SCAN can give V, Cr or Mn moments that are too large, or that the real metal lacks, and may then make it far too soft. In one test, on ten metals in which a third or more of the atoms were of those elements and had at least 1 μB, three bulk moduli were 24 to 43% below the measured ones, and the rest within 18%.", "The remaining notes are on the crystal's structure and ground state.", "Er is calculated as trivalent, with its 4f electrons held in the core, so their moment and levels are left out. Its PAW file is pslibrary's, regenerated with an added f projector that was set by agreement with VASP.", "r²SCAN can give a metal moments that are too large, or that the real one lacks, and can choose the wrong order.", "r²SCAN's large moments on Mn made several metals' volumes over 5% too large in our tests."], "structure": {"cell": {"a": 12.639}, "sites": [["Er", "24e", 0.2963, 0, 0], ["Mn", "4a", 0, 0, 0], ["Mn", "24d", 0, 0.25, 0.25], ["Mn", "32f", 0.1195, 0.1195, 0.1195], ["Mn", "32f", 0.3226, 0.3226, 0.3226]], "relaxed_in": "r²SCAN", "starting_structure": "a calculated one from the Materials Project"}, "values": {"log_moment_slope_with_log_volume": 0.64, "hydrostatic_bulk_modulus_GPa": 70.0}, "ground_state": {"method": "r²SCAN", "program": "our DFT code", "energy_above_hull_meV_per_atom": 0, "magnetic_order_without_4f_moments": "ferrimagnetic"}, "notes_on_the_results": {"notes": ["With 2% less and more volume (steps of 0.02 in ln V), and the shape and atoms relaxed, in the same magnetic order, the pressure changes by +1.45 and −1.35 GPa, which is a bulk modulus of 70.0 GPa.", "The integral of the spin density's size, which is 3.16 μB per atom, changes by −1.32% when squeezed and by +1.25% when stretched, so d ln m/d ln V is 0.64. The net moment changes by −0.006 and +0.002 μB per formula unit."]}, "run_times": {"this_property": ["Our DFT code, r²SCAN relaxation in a fixed cell, 3 runs (29 atoms, 6×6×6 k-mesh, spin-polarised, 3 steps): 1.8 to 2.1 min each on 16 vCPUs (Intel Xeon), summing to 6.0 min."]}}